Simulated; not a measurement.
{"formula": "MnFeNb4O12", "space_group": "P2_1", "property": "band gap and magnetic moments under pressure", "method": {"name": "r²SCAN+U (U = 1.7 eV on Mn and 2.5 eV on Fe), from cells of slightly less and more volume with the shape and atoms relaxed, at 0 K", "program": "dft", "known_error": "In our tests of r²SCAN on nine mostly stiff crystals without moments, the gap's dE/d ln V was on average 1.0 eV from the measured one and its dE/dP 7 meV per GPa, though a soft crystal's error per GPa can be many times that, and those tests say nothing of a magnet's slopes."}, "notes": ["The remaining notes are on the crystal's structure and ground state.", "In our tests on oxides, the gap in r²SCAN with a U missed measured ones by 0.5 eV on average, and was about as often too wide as too narrow.", "r²SCAN+U can choose the wrong magnetic order, or give one to a crystal that really has none.", "With a U, an order of the d orbitals can distort a crystal far more than it really does."], "caution": "The crystal's structure or ground state is in some doubt; see the notes after the results.", "structure": {"cell": {"a": 5.064, "b": 14.393, "c": 5.772, "beta": 90.2}, "sites": [["Mn", "2a", 0.2483, 0, 0.4212], ["Fe", "2a", 0.2525, 0.5008, 0.921], ["Nb", "2a", 0.2476, 0.3386, 0.4357], ["Nb", "2a", 0.249, 0.1616, 0.9341], ["Nb", "2a", 0.2514, 0.8384, 0.9289], ["Nb", "2a", 0.2526, 0.6614, 0.4294], ["O", "2a", 0.0684, 0.0983, 0.6502], ["O", "2a", 0.0689, 0.402, 0.1545], ["O", "2a", 0.079, 0.7447, 0.12], ["O", "2a", 0.0797, 0.7556, 0.6191], ["O", "2a", 0.095, 0.081, 0.1303], ["O", "2a", 0.1035, 0.419, 0.6416], ["O", "2a", 0.4021, 0.5815, 0.6315], ["O", "2a", 0.4048, 0.918, 0.1291], ["O", "2a", 0.4198, 0.2437, 0.6271], ["O", "2a", 0.4205, 0.2548, 0.1272], ["O", "2a", 0.4284, 0.5968, 0.1446], ["O", "2a", 0.4317, 0.9009, 0.6448]], "relaxed_in": "r²SCAN+U (U = 1.7 eV on Mn and 2.5 eV on Fe)", "starting_structure": "a calculated one from the Materials Project"}, "values": {"gap_slope_with_pressure_meV_per_GPa": -34.0, "gap_slope_with_log_volume_eV": 5.13, "least_direct_gap_slope_with_log_volume_eV": null, "log_moment_slope_with_log_volume": 0.06, "hydrostatic_bulk_modulus_GPa": 151}, "ground_state": {"method": "r²SCAN+U", "program": "dft", "energy_above_hull_meV_per_atom": 1, "band_gap_eV": 2.1, "magnetic_order": "antiferromagnetic"}, "notes_on_the_results": {"notes": ["With 2% less and more volume (steps of 0.02 in ln V), and the shape and atoms relaxed, in the same magnetic order, the pressure changes by +3.16 and −2.88 GPa, which is a bulk modulus of 151 GPa. Each 1% of volume changes a by 0.27%, b by 0.29% and c by 0.43%, and the angles too.", "The r²SCAN+U gap changes by −100 meV when squeezed and by +105 meV when stretched, so dE/d ln V is 5.13 eV and dE/dP is −34.0 meV per GPa.", "The least direct gap is given no slope, since the cell folds the bands of a smaller one.", "The integral of the spin density's size, which is 0.49 μB per atom, changes by −0.11% when squeezed and by +0.11% when stretched, so d ln m/d ln V is 0.06.", "The remaining notes are on the crystal's structure and ground state.", "The crystal's structure is within 0.1 Å of space group P2_12_12.", "The crystal's relaxation began in space group P2_12_12 with 36 atoms in the primitive cell, and didn't keep that symmetry."]}, "run_times": {"this_property": ["r²SCAN+U relaxation in a fixed cell, 7 runs (72 atoms, 48 k-points, spin-polarised): from 3.3 min (2 steps) to 9.3 min (7 steps) on 16 vCPUs (AMD EPYC), summing to 49 min.", "r²SCAN+U single point with band energies, 3 runs (72 atoms, 48 k-points, spin-polarised): from 3.6 min (bands at 28 k-points) to 4.3 min (bands at 29 k-points) on 16 vCPUs (AMD EPYC), summing to 12 min.", "Together these used 16 vCPU-hours."]}}